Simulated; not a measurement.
{"formula": "Mg30ZnCrO32", "space_group": "P4/mmm", "property": "effective masses", "method": {"name": "r²SCAN+U without spin–orbit coupling or phonons, as the bare bands' conductivity masses, averaged over each edge's carriers at 300 K", "program": "The DFT code and BoltzTraP2 26.3.1"}, "notes": ["A carrier's mass is the harmonic mean over directions.", "The distance to the next band is the least at one k-point, among the states within 0.1 eV of the edge.", "A density-of-states mass is that of one band with both spins which would hold as many carriers.", "The moments are held in their order, which a real crystal may have lost at 300 K. Another order, even of nearly the same energy, can halve or double a heavy mass.", "Values are capped at 50 mₑ. A heavier mass is only rough, and the interpolation's noise can make it far too light.", "The calculated cell is nearly 32 copies of a smaller one. That folds the bands, so the next band can be the same one, brought from another wavevector.", "These masses can depend strongly on the U, and with the same U two codes differed by a quarter in one of our tests. Real carriers in such a crystal may hop as small polarons, which are left out.", "The remaining notes are on the crystal's structure and ground state.", "In our tests on oxides, the gap in r²SCAN with a U missed measured ones by 0.5 eV on average, and was about as often too wide as too narrow.", "r²SCAN+U can choose the wrong magnetic order, or give one to a crystal that really has none."], "caution": "Some of these results are doubtful; see the notes after them.", "structure": {"cell": {"a": 8.41, "c": 8.468}, "sites": [["Mg", "1a", 0, 0, 0], ["Mg", "1b", 0, 0, 0.5], ["Mg", "2e", 0, 0.5, 0.5], ["Mg", "2f", 0, 0.5, 0], ["Mg", "4j", 0.25, 0.25, 0], ["Mg", "4k", 0.2496, 0.2496, 0.5], ["Mg", "8s", 0.2502, 0, 0.2497], ["Mg", "8t", 0.2503, 0.5, 0.2474], ["Zn", "1c", 0.5, 0.5, 0], ["Cr", "1d", 0.5, 0.5, 0.5], ["O", "2g", 0, 0, 0.2506], ["O", "2h", 0.5, 0.5, 0.2357], ["O", "4i", 0, 0.5, 0.2516], ["O", "4l", 0.2491, 0, 0], ["O", "4m", 0.2502, 0, 0.5], ["O", "4n", 0.2426, 0.5, 0], ["O", "4o", 0.2506, 0.5, 0.5], ["O", "8r", 0.2503, 0.2503, 0.2503]], "relaxed_in": "r²SCAN+U (U = 1 eV on Cr)", "starting_structure": "a calculated one from the Materials Project"}, "values": {"electron_mass_mₑ": 34, "electron_masses_by_direction_mₑ": {"in the ab plane": 23, "along c": "over 50"}, "electron_density_of_states_mass_mₑ": 11, "effective_density_of_conduction_states_at_300_K_per_cm3": 9.1e+20, "distance_to_the_next_conduction_band_of_its_spin_eV": 0.11, "distance_to_the_conduction_bottom_of_the_other_spin_eV": 0.12, "hole_mass_mₑ": "over 50", "hole_masses_by_direction_mₑ": {"in the ab plane": "over 50", "along c": "over 50"}, "hole_density_of_states_mass_mₑ": 12, "effective_density_of_valence_states_at_300_K_per_cm3": 1.1e+21, "distance_to_the_next_valence_band_of_its_spin_eV": 1.73, "distance_to_the_valence_top_of_the_other_spin_eV": "over 3"}, "ground_state": {"method": "r²SCAN+U", "program": "dft", "energy_above_hull_meV_per_atom": 27, "magnetic_order": "ferromagnetic", "kind_of_order_is_decided_in_this_method": false}, "notes_on_the_results": {"notes": ["Electrons: 23.3 mₑ in the ab plane and 820 along c, with a harmonic mean of 34.4. Their density-of-states mass, that of one band with both spins which would hold as many carriers as all their valleys do, is 11.0 mₑ. At the edge's own wavevector, the next band of its spin lies 0.11 eV higher. Among the states within 0.1 eV of the edge, that vertical distance is no smaller. The other spin's edge lies about 0.12 eV higher.", "Holes: 280 mₑ in the ab plane and 190 along c, with a harmonic mean of 240. Their density-of-states mass, that of one band with both spins which would hold as many carriers as all their valleys do, is 12.3 mₑ. At the edge's own wavevector, the next band of its spin lies 1.78 eV lower. Among the states within 0.1 eV of the edge, that vertical distance falls to about 1.73 eV. The other spin's edge lies about 3.31 eV lower.", "The gap of these bands, 1.62 eV, is well under HSE06's, 2.76, but HSE06 can overstate the gaps of such compounds, so either may be the nearer.", "The remaining notes are on the crystal's structure and ground state.", "The magnetic order is undecided, since the lowest states are too close to rank with confidence. The spins lie 8.4 Å or more apart and hardly couple, so they would be paramagnetic at all but the lowest temperatures."], "on_the_method": {"known_error": "We have no test on magnets or on bands as narrow as its electrons' and holes', whose masses depend strongly on the functional and the U, and whose real carriers often hop as small polarons."}}, "run_times": {"this_property": ["r²SCAN+U single point with band energies, 7 runs (64 atoms, 128 k-points, spin-polarised): from 60 s (bands at 18 k-points) to 5.3 min (bands at 160 k-points) on 16 vCPUs (Intel Xeon), summing to 23 min.", "BoltzTraP2, band interpolation and Boltzmann transport (64 atoms, 4 bands, 101 irreducible k-points): 3 s on 4 vCPUs (Intel Xeon).", "Together these used 6.2 vCPU-hours."]}}